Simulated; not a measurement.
{"material": "Ce(111) on Y-ended YB₂(11−21) (aluminium diboride structure)", "family": "metal films on borides", "design": {"metal": "Ce(111)", "substrate": "YB2(11-21):Y"}, "interface": "Ce(111) on Y-ended YB₂(11−21) (aluminium diboride structure)", "metal_structure": "fcc", "model": "A clean film on a clean face, at 0 K. It is strained to a common cell with at least six of its atoms to a layer, and never to a smaller one or a multiple of that, even where the two lattices match, so it usually meets the face at many different sites. The work of adhesion is the work to part them, or twice the metal's surface energy if that is less. The contact angle follows from it by the Young–Dupré equation.", "method": "r²SCAN+rVV10 with PAW at 450 eV, in the DFT code. The learned potential PET-MAD searched for the face's reconstruction and the film's placing, and DFT relaxed the lowest that it found, with the ceramic's lower half held and the film's outer layers rigid. There is no dipole correction. Each material's crystal and surface energy, and an insulator's band edges, were calculated once beforehand, and aren't among this design's timed runs.", "check_against_measurements": {"summary": "The work of adhesion was compared with published wetting, mostly read at second hand (Samsonov 1973, Passerone 2006 and 2007, and others). Nearly all is of liquid drops, whose works were divided by 0.78, the median ratio of the liquids' measured tensions to the calculated surface energies. On 18 pairs, changes were 1.21 J/m² off, against 1.36 for predicting none. All 18 were calculated to wet fully, though 13 were measured at over 90°, perhaps on oxidised faces. Each value is then twice the metal's surface energy, whatever the substrate. With one disputed pair, Cu on TiB₂, the method is no better than predicting no change. The height is unchecked. Those pairs are all on TiB₂, ZrB₂ and HfB₂, so the other borides are unchecked, as are films of Sb, Bi and compounds.", "properties": {"work of adhesion": {"bar": "missed, with an error in a change of 1.21 J/m² where at most 0.45 was allowed, and 55% of signs right where 80% were needed", "least_change_taken_as_resolved": "1.3 J/m²"}}}, "warnings": ["This face's ending names its highest atoms, or an ionic crystal's highest cation, which needn't make up its whole outer plane."], "caution": "Some of these results are doubtful; see the notes after them.", "work_of_adhesion_J_per_m2": 2.1, "work_to_part_J_per_m2": 2.1, "work_to_part_before_sides_relax_J_per_m2": 2.77, "work_to_part_by_PET_MAD_J_per_m2": 1.86, "given_back_as_sides_relax_J_per_m2": {"film": 0.63, "ceramic": 0.04}, "contact_angle_degrees": 63, "metal_surface_energy_J_per_m2": 1.44, "ceramic_surface_energy_mean_of_both_faces_J_per_m2": 2.2, "first_layer_above_highest_ceramic_atom_angstrom": 2.17, "first_layer_to_nearest_ceramic_atom": {"Ce–Y": {"least_angstrom": 3.26, "mean_angstrom": 3.38, "film_atoms": 10, "film_atoms_near_the_least": 10, "near_means_within_angstrom": 0.35}, "Ce–B": {"least_angstrom": 2.73, "mean_angstrom": 3.5, "film_atoms": 10, "film_atoms_near_the_least": 4, "near_means_within_angstrom": 0.35}}, "in_the_top_angstrom_of_a_cell_of_the_bare_face": "1 Y and 2 B", "area_angstrom2": 95.7, "film_principal_strains": [0.0269, 0.0083], "angle_as_laid_between_film_shortest_in_plane_bond_and_face_shortest_repeat_degrees": 25.3, "k_mesh": [5, 2, 1], "crystals": ["YB₂ is indexed in P6/mmm, with a = 3.294 Å, c = 3.857 Å, as DFT relaxed it. It started from the Crystallography Open Database's entry 1510853, which PET-MAD relaxed first."], "structure_relaxed_by_PET_MAD": {"cell_angstrom": [[3.21, 4.718, 0.0], [-13.871, 9.436, 0.0], [0.0, 0.0, 29.261]], "elements": ["Y", "Y", "Y", "Y", "B", "B", "B", "B", "B", "B", "B", "B", "Y", "Y", "Y", "Y", "B", "B", "B", "B", "B", "B", "B", "B", "Y", "Y", "Y", "Y", "B", "B", "B", "B", "B", "B", "B", "B", "Y", "Y", "Y", "Y", "B", "B", "B", "B", "B", "B", "B", "B", "Y", "Y", "Y", "Y", "B", "B", "B", "B", "B", "B", "B", "B", "Y", "Y", "Y", "Y", "B", "B", "B", "B", "B", "B", "B", "B", "Ce", "Ce", "Ce", "Ce", "Ce", "Ce", "Ce", "Ce", "Ce", "Ce", "Ce", "Ce", "Ce", "Ce", "Ce", "Ce", "Ce", "Ce", "Ce", "Ce", "Ce", "Ce", "Ce", "Ce", "Ce", "Ce", "Ce", "Ce", "Ce", "Ce", "Ce", "Ce", "Ce", "Ce", "Ce", "Ce", "Ce", "Ce", "Ce", "Ce"], "positions_angstrom": [[-9.964, 6.782, 13.568], [-4.948, 6.759, 13.65], [-3.088, 2.075, 13.584], [-11.821, 11.512, 13.522], [-10.232, 9.351, 12.697], [-5.164, 9.329, 12.677], [-3.308, 4.634, 12.679], [1.778, 4.635, 12.664], [-9.225, 10.788, 12.637], [-7.412, 6.062, 12.708], [-2.339, 6.062, 12.687], [-0.446, 1.366, 12.67], [-12.813, 8.711, 12.125], [-7.739, 8.714, 12.139], [-5.899, 3.989, 12.152], [-0.824, 4.004, 12.118], [-10.279, 8.161, 11.291], [-5.218, 8.147, 11.314], [-3.365, 3.444, 11.302], [1.718, 3.458, 11.278], [-8.156, 11.275, 11.27], [-6.302, 6.548, 11.31], [-1.243, 6.56, 11.291], [0.626, 1.844, 11.272], [-5.623, 10.714, 10.515], [-3.774, 6.0, 10.52], [1.302, 6.005, 10.512], [-10.698, 10.715, 10.506], [-8.161, 10.121, 9.775], [-6.308, 5.398, 9.794], [-1.24, 5.408, 9.783], [-13.242, 10.126, 9.774], [-9.212, 8.584, 9.797], [-4.142, 8.578, 9.805], [-2.288, 3.868, 9.798], [-11.081, 13.307, 9.791], [-11.732, 7.98, 9.006], [-6.659, 7.98, 9.006], [-4.796, 3.262, 9.006], [0.277, 3.262, 9.006], [-7.057, 10.576, 8.278], [-5.194, 5.858, 8.278], [-0.121, 5.858, 8.278], [-12.129, 10.576, 8.278], [-9.235, 7.389, 8.316], [-4.162, 7.389, 8.316], [-2.299, 2.671, 8.316], [-11.098, 12.107, 8.316], [-7.676, 5.302, 7.358], [-2.603, 5.302, 7.358], [-0.74, 0.584, 7.358], [-9.538, 10.021, 7.358], [-12.121, 9.512, 6.926], [-7.049, 9.512, 6.926], [-5.186, 4.794, 6.926], [-0.113, 4.794, 6.926], [-9.2, 12.902, 5.886], [-7.337, 8.184, 5.886], [-2.265, 8.184, 5.886], [-0.402, 3.466, 5.886], [-10.035, 7.078, 5.53], [-4.963, 7.078, 5.53], [-3.1, 2.36, 5.53], [-11.898, 11.796, 5.53], [-8.276, 7.88, 7.083], [-3.204, 7.88, 7.083], [-1.34, 3.162, 7.083], [-10.139, 12.598, 7.083], [-6.209, 9.296, 5.5], [-4.346, 4.578, 5.5], [0.726, 4.578, 5.5], [-11.282, 9.296, 5.5], [3.071, 8.148, 15.592], [2.739, 5.105, 15.27], [0.738, 9.821, 15.378], [0.519, 6.79, 16.829], [-1.373, 14.495, 15.4], [-2.268, 8.261, 15.871], [-6.024, 14.724, 15.277], [-4.194, 12.739, 15.839], [-8.076, 16.608, 16.713], [-8.409, 13.403, 15.609], [1.371, 4.95, 18.686], [3.796, 6.482, 18.557], [-1.605, 7.682, 18.776], [1.171, 9.131, 18.103], [-4.376, 9.254, 18.072], [-1.495, 11.204, 17.75], [-6.936, 11.264, 17.71], [-4.056, 12.684, 18.582], [-9.57, 12.778, 18.645], [-6.803, 14.238, 18.463], [2.315, 7.06, 21.093], [2.097, 3.757, 21.093], [-0.46, 8.947, 21.093], [-0.677, 5.644, 21.093], [-3.234, 10.834, 21.093], [-3.451, 7.532, 21.093], [-6.008, 12.722, 21.093], [-6.226, 9.419, 21.093], [-8.782, 14.609, 21.093], [-9.0, 11.306, 21.093], [3.385, 8.632, 23.761], [3.167, 5.33, 23.761], [0.61, 10.52, 23.761], [0.393, 7.217, 23.761], [-2.164, 12.407, 23.761], [-2.382, 9.104, 23.761], [-4.938, 14.294, 23.761], [-5.156, 10.992, 23.761], [-7.712, 16.181, 23.761], [-7.93, 12.879, 23.761]]}, "structure_relaxed_by_DFT": {"cell_angstrom": [[3.21, 4.718, 0.0], [-13.871, 9.436, 0.0], [0.0, 0.0, 29.261]], "elements": ["Y", "Y", "Y", "Y", "B", "B", "B", "B", "B", "B", "B", "B", "Y", "Y", "Y", "Y", "B", "B", "B", "B", "B", "B", "B", "B", "Y", "Y", "Y", "Y", "B", "B", "B", "B", "B", "B", "B", "B", "Y", "Y", "Y", "Y", "B", "B", "B", "B", "B", "B", "B", "B", "Y", "Y", "Y", "Y", "B", "B", "B", "B", "B", "B", "B", "B", "Y", "Y", "Y", "Y", "B", "B", "B", "B", "B", "B", "B", "B", "Ce", "Ce", "Ce", "Ce", "Ce", "Ce", "Ce", "Ce", "Ce", "Ce", "Ce", "Ce", "Ce", "Ce", "Ce", "Ce", "Ce", "Ce", "Ce", "Ce", "Ce", "Ce", "Ce", "Ce", "Ce", "Ce", "Ce", "Ce", "Ce", "Ce", "Ce", "Ce", "Ce", "Ce", "Ce", "Ce", "Ce", "Ce", "Ce", "Ce"], "positions_angstrom": [[-9.975, 6.763, 13.547], [-4.936, 6.746, 13.593], [-3.08, 2.124, 13.578], [-11.816, 11.513, 13.546], [-10.209, 9.332, 12.678], [-5.143, 9.306, 12.648], [-3.29, 4.637, 12.635], [1.798, 4.609, 12.631], [-9.192, 10.759, 12.616], [-7.396, 6.054, 12.685], [-2.295, 6.071, 12.627], [-0.422, 1.357, 12.647], [-12.799, 8.708, 12.105], [-7.725, 8.693, 12.113], [-5.874, 3.986, 12.135], [-0.8, 4.011, 12.089], [-10.275, 8.144, 11.268], [-5.203, 8.141, 11.279], [-3.35, 3.448, 11.262], [1.733, 3.441, 11.252], [-8.146, 11.26, 11.251], [-6.293, 6.54, 11.285], [-1.228, 6.563, 11.258], [0.64, 1.837, 11.258], [-5.616, 10.706, 10.505], [-3.763, 5.996, 10.494], [1.314, 6.001, 10.5], [-10.691, 10.709, 10.502], [-8.158, 10.123, 9.754], [-6.302, 5.4, 9.77], [-1.226, 5.412, 9.753], [-13.232, 10.125, 9.757], [-9.203, 8.577, 9.769], [-4.133, 8.574, 9.771], [-2.273, 3.864, 9.764], [-11.07, 13.299, 9.763], [-11.732, 7.98, 9.006], [-6.659, 7.98, 9.006], [-4.796, 3.262, 9.006], [0.277, 3.262, 9.006], [-7.057, 10.576, 8.278], [-5.194, 5.858, 8.278], [-0.121, 5.858, 8.278], [-12.129, 10.576, 8.278], [-9.235, 7.389, 8.316], [-4.162, 7.389, 8.316], [-2.299, 2.671, 8.316], [-11.098, 12.107, 8.316], [-7.676, 5.302, 7.358], [-2.603, 5.302, 7.358], [-0.74, 0.584, 7.358], [-9.538, 10.021, 7.358], [-12.121, 9.512, 6.926], [-7.049, 9.512, 6.926], [-5.186, 4.794, 6.926], [-0.113, 4.794, 6.926], [-9.2, 12.902, 5.886], [-7.337, 8.184, 5.886], [-2.265, 8.184, 5.886], [-0.402, 3.466, 5.886], [-10.035, 7.078, 5.53], [-4.963, 7.078, 5.53], [-3.1, 2.36, 5.53], [-11.898, 11.796, 5.53], [-8.276, 7.88, 7.083], [-3.204, 7.88, 7.083], [-1.34, 3.162, 7.083], [-10.139, 12.598, 7.083], [-6.209, 9.296, 5.5], [-4.346, 4.578, 5.5], [0.726, 4.578, 5.5], [-11.282, 9.296, 5.5], [2.868, 8.191, 15.497], [2.602, 5.088, 15.193], [0.751, 10.042, 15.262], [0.715, 6.699, 16.917], [-1.441, 14.496, 15.346], [-2.182, 8.332, 15.859], [-6.016, 14.726, 15.248], [-4.154, 12.627, 15.754], [-8.269, 16.494, 16.929], [-8.378, 13.44, 15.6], [0.608, 4.557, 18.551], [3.567, 6.062, 18.391], [-1.817, 7.57, 18.503], [1.053, 9.045, 18.472], [-4.308, 9.33, 18.144], [-1.496, 11.105, 17.783], [-6.908, 11.227, 17.754], [-4.021, 12.708, 18.413], [-9.568, 12.851, 18.52], [-6.718, 14.299, 18.446], [2.346, 6.995, 21.013], [2.129, 3.693, 21.013], [-0.428, 8.882, 21.013], [-0.645, 5.58, 21.013], [-3.202, 10.77, 21.013], [-3.42, 7.467, 21.013], [-5.976, 12.657, 21.013], [-6.194, 9.354, 21.013], [-8.75, 14.544, 21.013], [-8.968, 11.241, 21.013], [3.416, 8.568, 23.681], [3.199, 5.265, 23.681], [0.642, 10.455, 23.681], [0.424, 7.152, 23.681], [-2.132, 12.342, 23.681], [-2.35, 9.04, 23.681], [-4.906, 14.229, 23.681], [-5.124, 10.927, 23.681], [-7.68, 16.117, 23.681], [-7.898, 12.814, 23.681]]}, "notes_on_the_results": {"warnings": ["The first layer's atoms have moved sideways against one another by 1.1 Å in rms, so that layer has turned or rearranged under the rest of the film, and the results are for that structure. In PET-MAD this placing takes 1.86 J/m² to part, against a median of 1.84 for all 16.", "Relaxed from where they part, the two sides would give 2.22 J/m². The work to part is less, since a side lies lower when it's relaxed as it was first made."]}, "run_times": ["search of a film's placings with PET-MAD (112 atoms): 85 s on 16 vCPUs (AMD EPYC).", "r²SCAN+rVV10 relaxation of a slab, 9 runs (40 to 112 atoms): 834 to 7,308 s each on 16 vCPUs (AMD EPYC, Intel Xeon).", "r²SCAN+rVV10 relaxation of a slab, 2 runs (72 atoms): 70 to 91 s each on 16 vCPUs (AMD EPYC)."]}